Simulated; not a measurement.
{"formula": "Ti3O5(OH)2", "space_group": "C2/m", "property": "spin–orbit splittings at the band edges", "method": {"name": "r²SCAN with spin–orbit coupling", "program": "dft", "known_error": "In our tests on 11 semiconductors with no atom heavier than tellurium, r²SCAN's split-off energies were typically 5% under the measured ones (in Carrier and Wei, arXiv:cond-mat/0403409), while its gaps are usually too narrow, and its spin splittings have had only one test against measurement (Sakano et al., arXiv:1205.3005)."}, "notes": ["The bands, and so the gap, were made self-consistent with spin–orbit coupling, with no atom moved.", "The crystal has an inversion, which with time reversal keeps every level twofold, so no band's spins are split.", "Coordinates of k are in the reciprocal axes of the conventional cell.", "The remaining notes are on the crystal's structure and ground state.", "In a wide-gap oxide of Ti, V, Nb, Ta, Mo or W, the gap in r²SCAN+rVV10 is typically 0 to 15% below the measured edge of absorption, by our tests."], "values": {"r²SCAN_gap_without_the_coupling_eV": 3.54, "r²SCAN_gap_with_the_coupling_eV": 3.54, "valence_top_at": "near k = (0.17, 0.14, 0.21)", "conduction_bottom_at": "zone-boundary point k = (1, 0, 0)", "valence_spin_splitting_meV": 0, "valence_spin_splitting_coefficient_α_eV_Å": 0, "conduction_spin_splitting_meV": 0, "conduction_spin_splitting_coefficient_α_eV_Å": 0}, "measured": ["Measured on H2Ti3O7 (layered trititanate, C2/m): band gap 3.65 eV (nanostructure, UV-vis diffuse reflectance)."], "structure": {"cell": {"a": 15.793, "b": 3.724, "c": 9.412, "beta": 98.29}, "sites": [["Ti", "4i", 0.1229, 0, 0.349], ["Ti", "4i", 0.1736, 0, 0.0172], ["Ti", "4i", 0.2286, 0, 0.7162], ["O", "4i", 0.0131, 0, 0.3581], ["O", "4i", 0.0779, 0, 0.1165], ["O", "4i", 0.133, 0, 0.8322], ["O", "4i", 0.1695, 0, 0.545], ["O", "4i", 0.2393, 0, 0.244], ["O", "4i", 0.2936, 0, 0.9545], ["O", "4i", 0.3467, 0, 0.6699], ["H", "4i", 0.0163, 0, 0.104], ["H", "4i", 0.044, 0, 0.6983]], "relaxed_in": "r²SCAN+rVV10", "starting_structure": "a calculated one from the Materials Project"}, "ground_state": {"method": "r²SCAN+rVV10", "program": "dft", "energy_above_hull_meV_per_atom": 89, "magnetic_order": "none"}, "notes_on_the_results": {"notes": ["Without the coupling, neither edge is a threefold level that lies clear of the other bands, so no split-off energy is given.", "The remaining notes are on the crystal's structure and ground state.", "Another structure of this formula, one from the Materials Project in space group Cm, lies 38 meV per atom below the crystal."]}, "run_times": {"this_property": ["r²SCAN single point (24 atoms, 36 k-points): 11 s on 4 vCPUs (AMD EPYC).", "r²SCAN single point (24 atoms, 144 k-points): 12 s on 16 vCPUs (AMD EPYC).", "r²SCAN single point with band energies, 2 runs (24 atoms, 36 k-points): 9 s (bands at 46 k-points) and 11 s (bands at 89 k-points) on 16 vCPUs (AMD EPYC).", "r²SCAN single point with band energies (24 atoms, 36 k-points, bands at 15 k-points): 11 s on 4 vCPUs (AMD EPYC).", "r²SCAN+SOC single point with band energies (24 atoms, 36 k-points, with a search for the band edges over many further k-points): 16 s on 16 vCPUs (AMD EPYC).", "Together these used 14 vCPU-minutes."]}}